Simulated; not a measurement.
{"formula": "Pd3Ag2Au", "space_group": "P2_1/m", "property": "relaxed structure and formation energy", "method": {"name": "r²SCAN", "program": "dft", "known_error": "On alloys and other crystals with few anions or none in our tests, it missed measured formation enthalpies by 0.05 eV per atom and volumes by 1.5% on average. Its competing phases and elements may have used any of our builds. Put on one zero, their energies agreed within 0.13 meV per atom in nine of ten, but about one magnetic run in fifty ended in another state."}, "notes": ["A learned potential took the relaxation's first steps, and DFT finished it. No distortion of lower symmetry was looked for, except any that an order of spins or orbitals brings, so the crystal may be unstable against one.", "The values with spin–orbit coupling rest on a further run, with no atom moved. All the others leave it out.", "The hull is built from a list of measured and predicted phases of these elements, in the same method. Most of those were relaxed by a learned potential and then loosely by DFT, which in a few left the potential's cell as it was.", "In our tests the cohesive energies of 22 transition metals missed by 0.4 eV per atom on average, and a compound carries its elements' errors in proportion.", "The states at the Fermi level are averaged over about 0.1 eV.", "A label such as Pd1 counts that element's sites, in the structure's order.", "The formation energy is relative to fcc Pd (ferromagnetic in r²SCAN, unlike the real metal; the moments lower that metal by about 10 meV per Pd atom), fcc Ag and fcc Au.", "Our list of phases has no other structure of this formula, so none was compared."], "values": {"formation_energy_eV_per_atom": -0.087, "energy_above_hull_meV_per_atom": 8, "cohesive_energy_eV_per_atom": 3.66, "band_gap_eV": 0.0, "states_at_fermi_level_per_eV_per_atom": 0.52, "unenhanced_sommerfeld_coefficient_mJ_per_K2_per_mol_of_atoms": 1.23, "density_g_per_cm3": 12.62, "volume_Å3_per_atom": 16.06, "magnetic_order": "none", "formation_energy_with_spin_orbit_eV_per_atom": -0.089, "band_gap_with_spin_orbit_eV": 0.0, "states_at_fermi_level_with_spin_orbit_per_eV_per_atom": 0.54, "dimensions_of_bonding": 3, "is_polar": false, "nearest_neighbours_Å": {"Pd–Ag": 2.79, "Pd–Au": 2.82}, "neighbours": {"Pd1": "5 Ag (1 at 2.79, 3 at 2.84 and 1 at 2.86 Å), 5 Pd (2 at 2.80, 1 at 2.81 and 2 at 2.83 Å) and 2 Au at 2.84 Å [cuboctahedron]", "Pd2": "5 Ag (2 at 2.81, 2 at 2.83 and 1 at 2.85 Å), 5 Pd (1 at 2.81, 2 at 2.83 and 2 at 2.85 Å) and 2 Au at 2.82 and 2.83 Å [cuboctahedron]", "Pd3": "5 Ag (2 at 2.82, 1 at 2.83 and 2 at 2.84 Å), 3 Au at 2.82 Å and 4 Pd (2 at 2.84 and 2 at 2.85 Å) [cuboctahedron]", "Ag1": "8 Pd at 2.82 to 2.85 Å, 2 Ag at 2.83 Å and 2 Au at 2.84 Å [cuboctahedron]", "Ag2": "7 Pd at 2.79 to 2.86 Å, 3 Au (2 at 2.85 and 1 at 2.86 Å) and 2 Ag at 2.85 Å [cuboctahedron]", "Au": "7 Pd (4 at 2.82, 1 at 2.83 and 2 at 2.84 Å) and 5 Ag (2 at 2.84, 2 at 2.85 and 1 at 2.86 Å) [cuboctahedron]"}, "lowest_mixture_of_other_formulas": [{"formula": "Pd2AgAu", "space_group": "Imma", "share_of_atoms": 0.667, "formation_energy_eV_per_atom": -0.104, "structure_is_by_analogy": true}, {"formula": "PdAg", "space_group": "R-3m", "share_of_atoms": 0.333, "formation_energy_eV_per_atom": -0.076, "structure_is_from": "the Materials Project"}], "energy_above_that_mixture_meV_per_atom": 8}, "structure": {"cell": {"a": 5.647, "b": 4.015, "c": 8.498, "beta": 90.5}, "sites": [["Pd", "2e", 0.1214, 0.25, 0.0825], ["Pd", "2e", 0.1253, 0.25, 0.7519], ["Pd", "2e", 0.6242, 0.25, 0.4165], ["Ag", "2e", 0.1231, 0.25, 0.4168], ["Ag", "2e", 0.6279, 0.25, 0.0846], ["Au", "2e", 0.6261, 0.25, 0.7485]], "relaxed_in": "r²SCAN", "before_relaxation": {"source": "a calculated one from the Alexandria database", "space_group": "P2_1/m", "cell": {"a": 5.776, "b": 4.014, "c": 8.574, "beta": 90.21}, "sites": [["Pd", "2e", 0.1186, 0.25, 0.0826], ["Pd", "2e", 0.1265, 0.25, 0.7519], ["Pd", "2e", 0.6233, 0.25, 0.4162], ["Ag", "2e", 0.1228, 0.25, 0.4169], ["Ag", "2e", 0.6276, 0.25, 0.0843], ["Au", "2e", 0.6271, 0.25, 0.7487]]}}, "notes_on_the_results": {"notes": ["The relaxed crystal is itself among the listed phases, one from Alexandria.", "No lower state came from starting with parallel spins."]}, "run_times": {"relaxation_and_ground_state": ["The learned potential PET-MAD, first guess at the structure, which DFT may not use (12 atoms): 26 s on 4 vCPUs (AMD EPYC).", "r²SCAN single point, 2 runs (12 atoms): 18 s (48 k-points, spin-polarised) and 20 s (168 k-points, light settings) on 4 vCPUs (Intel Xeon).", "r²SCAN single point, 3 runs (12 atoms): from 9 s (168 k-points, spin-polarised, light settings) to 14 s (432 k-points) on 16 vCPUs (AMD EPYC), summing to 33 s.", "r²SCAN relaxation, 2 runs (12 atoms, 5 steps): 11 s (210 k-points) and 24 s (432 k-points) on 16 vCPUs (AMD EPYC).", "r²SCAN single point with band energies (12 atoms, 224 k-points, bands at 298 k-points): 12 s on 16 vCPUs (AMD EPYC).", "r²SCAN single point with density of states (12 atoms, 96 k-points, 768-point k-mesh for the density of states): 14 s on 16 vCPUs (AMD EPYC).", "r²SCAN+SOC single point with density of states (12 atoms, 96 k-points, 768-point k-mesh for the density of states): 54 s on 16 vCPUs (AMD EPYC).", "Together these used 44 vCPU-minutes."]}}